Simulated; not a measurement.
{"formula": "TaCo2Cu", "space_group": "I4/mmm", "property": "magnetic ground state among collinear orders", "method": {"name": "r²SCAN", "program": "dft", "known_error": "On metals of V to Ni other than oxides and halides in our tests, it told rightly whether a magnet has a net moment or is an antiferromagnet in 82 of 96, made strong magnets' net moments 14% too large on average, and gave moments to 13 of 22 that have no magnetic order. Its competing phases and elements may have used any of our builds. Put on one zero, their energies agreed within 0.13 meV per atom in nine of ten, but about one magnetic run in fifty ended in another state."}, "notes": ["The moments are spins alone, and a site's is that within a sphere whose radius is about 0.4 of its atom's shortest bond.", "The values with spin–orbit coupling rest on a further run, with no atom moved and the spins started along c. All the others leave it out.", "r²SCAN puts the magnetic metals Cr, Fe and Co too low in energy beside many of their compounds, so one that has been made can seem unstable, most of all where that element is among its competing phases.", "Plain r²SCAN's moments in the antiferromagnetic metals that we tested were about right where the measured ones are large, but 1 to 2 μB too high where those are about 2 μB or less. Plain r²SCAN also gives moments, small or large, to many metals that have no magnetic order."], "caution": "Some of these results are doubtful; see the notes after them.", "values": {"magnetic_order": "antiferromagnetic", "kind_of_order_is_decided_in_this_method": true, "net_moment_μB_per_formula_unit": 0.0, "site_moments_μB": {"Co": [1.37, -1.37]}, "with_spin_orbit": {"sizes_of_spin_moments_μB": {"Co": 1.36}}, "without_it_on_the_same_k_points": {"sizes_of_spin_moments_μB": {"Co": 1.37}}, "list_of_orders": [{"order": "the ground state's order (spins opposed in 1/3 of the Co–Co pairs at 2.90 Å)", "energy_meV_per_magnetic_atom": -103}, {"order": "spins opposed in all of the Co–Co pairs at 2.90 Å (0.9 μB on Co)", "energy_meV_per_magnetic_atom": -21}, {"order": "spins opposed in half of the Co–Co pairs at 2.90 Å (0.8 μB on Co)", "energy_meV_per_magnetic_atom": -14.2}, {"order": "spins opposed in 2/3 of the Co–Co pairs at 2.90 Å (0.6 μB on Co)", "energy_meV_per_magnetic_atom": -4.7}, {"order": "no moments", "energy_meV_per_magnetic_atom": 0}]}, "structure": {"cell": {"a": 4.204, "c": 5.682}, "sites": [["Ta", "2a", 0, 0, 0], ["Co", "4d", 0, 0.5, 0.25], ["Cu", "2b", 0, 0, 0.5]], "relaxed_in": "r²SCAN", "starting_structure": "a calculated one from the Alexandria database"}, "ground_state": {"method": "r²SCAN", "program": "dft", "energy_above_hull_meV_per_atom": 35}, "notes_on_the_results": {"notes": ["By their coarse meshes of k-points, the list's energies can be several meV off.", "The crystal's relaxation began in space group Fm-3m with 4 atoms in the primitive cell, and didn't keep that symmetry.", "Spins are opposed in all of the Co–Co pairs at 2.84 Å and in none at 2.97 Å. The spins form alternating (001) layers, 2.8 Å apart. In the usual cubic axes of the undistorted crystal, they are (100) layers.", "This is the lowest state found from eight collinear starts. The list's distances and energies, per Co, are from rougher runs with fewer k-points, on the structure relaxed from parallel spins. With the two compared states relaxed and with the full k-points, this state lies 131 meV per Co below the state without moments. The list leaves out further states, from −1.2 up."]}}